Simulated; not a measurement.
{"formula": "Pd8Au2Te", "space_group": "Immm", "property": "Bader charges", "method": {"name": "r²SCAN, with Bader's analysis of the density", "program": "our DFT code", "known_error": "In our tests on over 100 crystals, our DFT code's and VASP's mean charges of an element differed by 0.01 e in the median, and by about 0.3 e at most, in perchlorates, where our DFT code's match a calculation with all the electrons."}, "notes": ["A Bader charge is not an oxidation state: in a salt it's usually smaller, and in an alloy it also counts how the atoms share the space.", "Our own script averages the atoms' charges, and gives any maximum of the density on a bond between two like atoms of a non-metal or metalloid to those atoms.", "Electrons between the atoms, as in an electride, count as an atom's unless the density has a maximum there.", "The values leave out spin–orbit coupling."], "values": {"mean_charges_e": {"Pd": -0.02, "Au": -0.21, "Te": 0.55}, "mean_basin_volumes_Å3": {"Pd": 16.3, "Au": 18.0, "Te": 18.1}}, "structure": {"cell": {"a": 4.665, "b": 5.707, "c": 13.844}, "sites": [["Pd", "4g", 0, 0.2515, 0], ["Pd", "4i", 0, 0, 0.178], ["Pd", "8l", 0, 0.2458, 0.3483], ["Au", "4j", 0.5, 0, 0.3256], ["Te", "2b", 0, 0.5, 0.5]], "relaxed_in": "r²SCAN", "starting_structure": "a calculated one from the Alexandria database"}, "ground_state": {"method": "r²SCAN", "program": "our DFT code", "energy_above_hull_meV_per_atom": 44, "magnetic_order": "none"}, "notes_on_the_results": {"notes": ["The remaining notes are on the crystal's structure and ground state.", "Another structure of this formula, one from Alexandria in space group C2/m, lies 38 meV per atom below the crystal."]}, "run_times": {"this_property": ["Our DFT code, r²SCAN single point with Bader charges (11 atoms, 480 k-points): 77 s on 4 vCPUs (Intel Xeon)."]}}